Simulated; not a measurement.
{"formula": "Nb3V3Sb2", "space_group": "R32", "property": "plasma frequency and Fermi velocity", "method": {"name": "r²SCAN", "program": "The DFT code and BoltzTraP2 26.3.1", "known_error": "In our tests on 28 metals, its plasma frequencies missed the measured ones by 13% in the median and were mostly too high, most of all in the magnets Fe and FeSn, at 1.7 and 2.6 times the measured."}, "notes": ["BoltzTraP2 interpolated the bands from 1150 irreducible k-points. The sums over the Fermi surface are at 300 K, without spin–orbit coupling. The plasma frequency is Drude's, unscreened. All electrons are taken to have one mean free path λ, which isn't calculated. Correlations that make electrons heavier are left out."], "structure": {"cell": {"a": 7.249, "c": 8.8}, "sites": [["Nb", "9d", 0.2465, 0, 0], ["V", "9e", 0.7426, 0, 0.5], ["Sb", "6c", 0, 0, 0.2608]], "relaxed_in": "r²SCAN", "starting_structure": "a calculated one from the Open Quantum Materials Database"}, "values": {"plasma_frequency_eV": 1.71, "rms_fermi_velocity_1e5_m_per_s": 2.13, "resistivity_times_mean_free_path_1e-16_ohm_m2": 39.4, "lowest_plasma_frequency_eV": 1.69, "highest_plasma_frequency_eV": 1.75, "resistivity_times_mean_free_path_along_best_axis_1e-16_ohm_m2": 38.5, "resistivity_times_mean_free_path_along_worst_axis_1e-16_ohm_m2": 39.9}, "ground_state": {"method": "r²SCAN", "program": "dft", "energy_above_hull_meV_per_atom": 45, "magnetic_order": "none"}, "notes_on_the_results": {"notes": ["The plasma frequency is 1.69 eV in the ab plane and 1.75 along c, with a root mean square of 1.71. On their own k-mesh, these sums have 0.41 states per eV and atom at the Fermi level.", "The resistivity times λ is 39.9 × 10⁻¹⁶ Ω m² in the ab plane and 38.5 along c, with a harmonic mean of 39.4."]}, "run_times": {"this_property": ["r²SCAN single point with band energies (8 atoms, 500 k-points, bands at 85 k-points): 36 s on 4 vCPUs (AMD EPYC).", "r²SCAN single point with band energies, 6 runs (8 atoms, 500 k-points): from 11 s (bands at 170 k-points) to 30 s (bands at 1,150 k-points) on 16 vCPUs (AMD EPYC), summing to 1.8 min.", "BoltzTraP2, band interpolation and Boltzmann transport, 4 runs (8 atoms, 9 bands): from 4 s (85 irreducible k-points) to 9 s (1,150 irreducible k-points) on 4 vCPUs (AMD EPYC), summing to 22 s.", "Together these used 33 vCPU-minutes."]}}